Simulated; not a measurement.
{"material": "amorphous SiO₂/largely crystalline HfO₂ with an oxide layer of 50% Ge and 50% La", "family": "dipole layers between amorphous silica and largely crystalline hafnia", "design": {"dopant": "Ge", "codopant": "La", "share": 50}, "added_cations_1e14_per_cm2": {"Ge": 3.63, "La": 3.63}, "method": "Learned potentials made this structure. NEP89 quenched the two films, and PET-MAD relaxed them, and then, with every mass set to 25 u, melted the middle of the stack at 5000 K, held it at 3200 K for 4.5 ps, cooled it to 1400 K in 9 ps and then to 100 K, and relaxed it. r²SCAN at 500 eV (PAW, Γ point, dipole correction) then relaxed it for up to 12 steps, towards 0.12 eV/Å. Atoms tagged 0 stayed where the potentials put them, and those tagged 2 moved as one body. The undoped stacks' and crystalline oxides' values were calculated beforehand in the DFT code, with the same PAW files. A threshold shift is the vacuum step of a blank, which is the same stack with a layer of HfO₂, less this stack's.", "check_against_measurements": "This method missed its check: for six elements, differences between mean shifts were 0.32 V off, where 0.25 was allowed and predicting no change gives 0.44. That supports a large change's direction, and not its size. The other quantities are unchecked. No measured shift was compared for Ge.", "limits": "There is no silicon channel, gate metal or fixed charge, and the layer was put at the interface by hand. The potentials have no explicit long-range electrostatics. PET-MAD's energies favour large dipoles more than r²SCAN's do, so it probably exaggerates differences between layers. The slab's free faces can set its gap. The melt's height is fixed by an assumed volume for each oxide, which the added thickness mostly repeats.", "note": "This is one small glass. Its step scatters from glass to glass by 0.6 to 1.2 V, depending on the layer, so only the mean of many is a prediction. A state's shares are as the DFT code divides it among the atoms, and another division would give other shares.", "zero_of_the_shifts": "The blank only adds HfO₂ to HfO₂, which should shift nothing, yet its vacuum step lies 0.26 ± 0.05 V from that of the stack with no layer, for an unknown cause. So the zero of these shifts is unsure by about that much, and those from the blank were mostly more negative than the measured ones.", "threshold_shift_of_all_cells_V": {"mean": -0.325, "standard_error": 0.071, "cells": 128, "mean_from_the_stack_with_no_layer": -0.06}, "r2SCAN": {"vacuum_step_hafnia_less_silica_eV": -2.942, "slab_gap_eV": 2.724, "highest_filled_state_shares": {"O": 0.93, "Si": 0.03, "Hf": 0.0, "Ge": 0.0, "La": 0.03}, "lowest_empty_state_shares": {"O": 0.46, "Si": 0.0, "Hf": 0.5, "Ge": 0.03, "La": 0.0}, "threshold_shift_V": 1.32, "largest_force_left_eV_per_angstrom": 0.407, "dopants": {"Ge": {"effective_coordination_number": 3.95, "oxygen_bond_angstrom": 1.75, "share_of_its_oxygens_on_Si": 0.13, "share_of_its_oxygens_on_Hf": 0.67}, "La": {"effective_coordination_number": 4.56, "oxygen_bond_angstrom": 2.373, "share_of_its_oxygens_on_Si": 0.53, "share_of_its_oxygens_on_Hf": 0.42}}, "Si_O_Si_bridges": 42, "oxygens_on_one_Si": 12, "O_O_bonds": 0}, "structure_from_the_learned_potentials": {"cell_angstrom": [10.5, 10.5, 29.0], "elements": "O Si O Si O O O Si Si Si Si O O O O O O O Si O O O O O O O O Si Si O O O Si Si Si Si O O O O O Si O Si Si O O Si O O O Si Si Si O O Si O O O O O O O O O O Si Si O O Si O O O O Hf O Hf O Hf O O O O O O O Hf O O O O Hf O Hf Hf Hf Hf Hf O O O O O O O O Hf Hf O O O O O O O O Hf Hf O O Hf O Hf O O Hf O Hf O Hf O O Hf O Hf O Hf Hf O Hf O O O Ge O O O O O O Ge O La Ge La O La O Ge La O O O O", "tags": "1110001101110111100011001101110100101100111100011110000000010000010000011221121111111212211212212211222212111121112221121222222221121121221211221111111111111111111111", "positions_angstrom": [[0.651, 5.229, 11.787], [1.877, 9.592, 11.553], [6.266, 2.857, 9.305], [8.991, 2.382, 6.238], [5.299, 9.043, 7.138], [9.316, 6.219, 5.152], [2.616, 3.723, 14.747], [7.865, 0.665, 11.629], [4.609, 7.704, 7.72], [2.151, 5.161, 11.112], [1.966, 10.192, 14.504], [5.164, 7.106, 11.758], [9.418, 9.768, 7.5], [3.398, 8.99, 11.48], [7.032, 5.429, 9.594], [7.604, 7.52, 14.796], [4.486, 4.905, 9.509], [3.86, 3.095, 8.026], [1.38, 1.75, 6.597], [6.755, 5.609, 5.145], [3.116, 4.41, 12.155], [4.508, 7.804, 9.312], [10.026, 8.776, 5.151], [5.055, 3.831, 5.886], [1.906, 0.075, 12.858], [8.239, 1.291, 10.14], [8.08, 2.36, 7.592], [1.749, 6.988, 14.974], [9.617, 5.619, 11.383], [8.726, 4.78, 12.426], [10.437, 7.407, 7.35], [8.087, 1.857, 12.736], [5.292, 5.45, 5.818], [2.692, 6.386, 6.169], [2.668, 0.94, 9.349], [8.342, 5.941, 8.778], [3.383, 0.385, 14.825], [9.57, 5.505, 9.756], [0.071, 2.704, 6.511], [8.96, 0.892, 5.534], [1.98, 4.389, 9.688], [3.99, 7.582, 10.828], [2.648, 6.662, 10.791], [9.754, 8.627, 11.343], [9.948, 10.167, 6.002], [8.339, 5.241, 7.337], [8.464, 3.611, 5.319], [7.32, 1.696, 8.868], [9.076, 7.177, 11.689], [1.683, 10.36, 10.149], [6.368, 0.121, 11.688], [4.161, 2.634, 6.504], [5.199, 0.071, 7.652], [8.218, 5.172, 5.718], [0.951, 0.298, 5.999], [2.693, 2.35, 5.832], [10.4, 7.28, 5.719], [2.547, 5.174, 7.262], [3.906, 0.121, 8.631], [10.15, 8.715, 9.784], [8.208, 7.57, 8.619], [5.4, 6.366, 7.185], [3.919, 6.022, 5.135], [6.625, 0.3, 8.36], [1.715, 1.569, 8.161], [3.282, 1.834, 10.513], [4.995, 1.237, 6.526], [9.597, 8.398, 8.35], [3.162, 4.442, 8.59], [3.12, 7.67, 7.063], [1.366, 6.71, 5.318], [5.939, 4.289, 10.02], [6.484, 2.248, 16.19], [1.879, 9.751, 23.861], [1.88, 6.253, 23.865], [0.408, 1.134, 18.179], [5.184, 4.516, 19.326], [1.877, 2.75, 23.861], [6.742, 8.176, 19.383], [0.228, 6.176, 20.184], [1.655, 9.923, 18.528], [1.579, 7.849, 19.018], [8.366, 1.536, 18.196], [4.804, 8.134, 18.309], [5.333, 2.658, 20.158], [4.284, 4.503, 21.851], [1.862, 3.789, 17.868], [9.534, 4.508, 21.85], [3.03, 8.001, 23.436], [5.716, 9.761, 20.254], [0.354, 9.876, 20.282], [9.537, 8.001, 21.852], [2.764, 9.458, 16.998], [3.026, 1.001, 23.434], [6.805, 1.003, 22.048], [1.458, 5.761, 18.238], [0.444, 9.751, 22.332], [5.695, 6.252, 22.336], [3.601, 7.653, 19.865], [9.941, 8.093, 19.637], [9.53, 1.007, 21.849], [1.559, 4.503, 22.047], [9.57, 9.755, 23.8], [9.568, 2.755, 23.801], [7.309, 4.289, 18.803], [9.572, 6.252, 23.807], [5.286, 2.232, 13.801], [4.769, 4.075, 17.588], [9.658, 0.577, 16.47], [9.026, 4.932, 19.695], [6.809, 4.504, 22.045], [3.189, 5.728, 19.371], [9.564, 2.528, 16.063], [8.174, 10.17, 15.635], [4.28, 1.002, 21.851], [7.131, 6.252, 23.864], [4.321, 9.754, 23.809], [3.058, 6.481, 14.137], [4.477, 0.83, 19.73], [8.276, 1.003, 23.433], [3.141, 9.659, 19.886], [4.321, 6.25, 23.804], [8.28, 8.002, 23.435], [1.564, 8.002, 22.045], [3.026, 4.5, 23.435], [7.128, 2.754, 23.862], [6.811, 8.001, 22.047], [5.691, 2.754, 22.335], [7.13, 9.751, 23.862], [9.287, 0.705, 19.684], [5.461, 9.065, 15.673], [5.692, 9.751, 22.336], [8.32, 9.476, 19.904], [10.157, 9.344, 17.923], [0.441, 2.753, 22.332], [7.936, 4.204, 14.948], [8.278, 4.503, 23.435], [1.555, 1.002, 22.044], [6.834, 3.303, 13.399], [0.443, 6.254, 22.335], [5.574, 6.517, 20.151], [7.835, 3.299, 16.845], [4.286, 8.008, 21.854], [4.318, 2.752, 23.804], [2.606, 1.491, 19.211], [1.263, 2.552, 18.851], [9.983, 5.01, 18.018], [1.923, 6.608, 16.571], [0.402, 6.196, 14.557], [0.719, 0.382, 15.289], [1.751, 8.586, 14.671], [5.329, 4.868, 14.075], [3.591, 4.837, 13.818], [0.735, 8.541, 11.967], [4.219, 2.369, 15.968], [7.213, 8.752, 15.882], [6.823, 6.515, 13.035], [0.018, 2.81, 20.104], [10.33, 4.121, 14.323], [7.355, 8.304, 17.569], [4.492, 9.406, 17.048], [4.346, 0.879, 12.301], [8.89, 9.87, 11.852], [6.135, 4.058, 11.619], [4.873, 0.465, 17.789], [8.298, 6.813, 19.686]]}, "structure_after_r2SCAN": {"cell_angstrom": [10.5, 10.5, 29.0], "elements": "O Si O Si O O O Si Si Si Si O O O O O O O Si O O O O O O O O Si Si O O O Si Si Si Si O O O O O Si O Si Si O O Si O O O Si Si Si O O Si O O O O O O O O O O Si Si O O Si O O O O Hf O Hf O Hf O O O O O O O Hf O O O O Hf O Hf Hf Hf Hf Hf O O O O O O O O Hf Hf O O O O O O O O Hf Hf O O Hf O Hf O O Hf O Hf O Hf O O Hf O Hf O Hf Hf O Hf O O O Ge O O O O O O Ge O La Ge La O La O Ge La O O O O", "tags": "1110001101110111100011001101110100101100111100011110000000010000010000011221121111111212211212212211222212111121112221121222222221121121221211221111111111111111111111", "positions_angstrom": [[0.706, 5.362, 11.801], [1.987, 9.702, 11.539], [6.273, 2.834, 9.369], [8.991, 2.382, 6.238], [5.299, 9.043, 7.138], [9.316, 6.219, 5.152], [2.758, 4.161, 14.758], [7.973, 0.691, 11.581], [4.609, 7.704, 7.72], [2.195, 5.283, 11.076], [2.282, 10.579, 14.374], [5.21, 7.122, 11.743], [9.418, 9.768, 7.5], [3.504, 9.093, 11.471], [7.031, 5.44, 9.571], [8.018, 7.921, 14.497], [4.495, 4.892, 9.519], [3.86, 3.095, 8.026], [1.38, 1.75, 6.597], [6.755, 5.609, 5.145], [3.186, 4.567, 12.12], [4.56, 7.836, 9.31], [10.026, 8.776, 5.151], [5.055, 3.831, 5.886], [2.048, 0.308, 12.74], [8.31, 1.303, 10.092], [8.08, 2.36, 7.592], [2.08, 7.402, 14.855], [9.665, 5.683, 11.353], [8.785, 4.854, 12.411], [10.437, 7.407, 7.35], [8.125, 1.913, 12.669], [5.292, 5.45, 5.818], [2.692, 6.386, 6.169], [2.676, 0.962, 9.317], [8.342, 5.941, 8.778], [3.744, 0.72, 14.548], [9.588, 5.52, 9.746], [0.071, 2.704, 6.511], [8.96, 0.892, 5.534], [1.981, 4.461, 9.695], [4.045, 7.659, 10.825], [2.672, 6.782, 10.751], [9.885, 8.695, 11.344], [9.948, 10.167, 6.002], [8.339, 5.241, 7.337], [8.464, 3.611, 5.319], [7.334, 1.695, 8.861], [9.188, 7.247, 11.691], [1.71, 10.383, 10.118], [6.515, 0.053, 11.652], [4.161, 2.634, 6.504], [5.199, 0.071, 7.652], [8.218, 5.172, 5.718], [0.951, 0.298, 5.999], [2.693, 2.35, 5.832], [10.4, 7.28, 5.719], [2.547, 5.174, 7.262], [3.906, 0.121, 8.631], [10.214, 8.694, 9.771], [8.208, 7.57, 8.619], [5.4, 6.366, 7.185], [3.919, 6.022, 5.135], [6.625, 0.3, 8.36], [1.715, 1.569, 8.161], [3.267, 1.916, 10.44], [4.995, 1.237, 6.526], [9.597, 8.398, 8.35], [3.162, 4.442, 8.59], [3.12, 7.67, 7.063], [1.366, 6.71, 5.318], [5.961, 4.304, 10.041], [6.903, 2.583, 15.462], [2.568, 10.244, 23.669], [2.569, 6.746, 23.673], [0.977, 1.678, 17.984], [5.932, 4.979, 19.087], [2.567, 3.244, 23.67], [7.447, 8.642, 19.15], [0.954, 6.658, 20.024], [2.271, 10.442, 18.342], [2.261, 8.33, 18.8], [8.796, 1.837, 18.07], [5.465, 8.635, 18.102], [5.96, 3.158, 19.963], [4.973, 4.996, 21.66], [2.691, 4.242, 17.75], [10.223, 5.002, 21.658], [3.719, 8.495, 23.245], [6.371, 10.232, 20.055], [1.036, 10.356, 20.116], [10.227, 8.494, 21.66], [3.412, 10.03, 16.836], [3.716, 1.494, 23.242], [7.494, 1.497, 21.856], [2.188, 6.234, 18.058], [1.133, 10.244, 22.14], [6.384, 6.746, 22.144], [4.3, 8.156, 19.655], [10.628, 8.556, 19.467], [10.22, 1.501, 21.657], [2.248, 4.996, 21.855], [10.26, 10.248, 23.608], [10.258, 3.248, 23.609], [8.005, 4.774, 18.75], [10.261, 6.746, 23.615], [5.305, 2.559, 13.547], [5.886, 4.277, 17.317], [10.078, 1.079, 16.338], [9.775, 5.373, 19.48], [7.498, 4.997, 21.854], [4.013, 6.21, 19.048], [9.808, 3.001, 15.948], [8.746, 10.577, 15.384], [4.97, 1.496, 21.659], [7.82, 6.746, 23.672], [5.01, 10.247, 23.617], [3.21, 6.846, 13.816], [5.124, 1.29, 19.524], [8.965, 1.496, 23.241], [3.808, 10.137, 19.678], [5.01, 6.743, 23.613], [8.97, 8.495, 23.244], [2.253, 8.495, 21.854], [3.716, 4.994, 23.244], [7.817, 3.248, 23.671], [7.5, 8.494, 21.855], [6.38, 3.247, 22.143], [7.819, 10.244, 23.67], [9.9, 1.134, 19.479], [6.036, 9.564, 15.449], [6.381, 10.245, 22.144], [8.979, 9.9, 19.774], [10.729, 9.901, 17.826], [1.13, 3.246, 22.14], [8.139, 4.749, 14.917], [8.968, 4.996, 23.243], [2.244, 1.495, 21.853], [7.06, 3.414, 13.414], [1.132, 6.747, 22.144], [6.288, 7.003, 19.956], [7.931, 3.698, 16.577], [4.975, 8.501, 21.662], [5.007, 3.245, 23.612], [3.214, 1.903, 18.996], [1.909, 3.039, 18.649], [10.79, 5.452, 17.856], [2.593, 7.032, 16.382], [0.66, 6.67, 14.666], [1.182, 0.911, 15.226], [2.052, 9.006, 14.669], [5.43, 5.102, 14.138], [3.733, 5.167, 13.691], [0.856, 8.657, 12.0], [4.509, 2.736, 15.636], [7.782, 9.165, 15.606], [6.933, 6.662, 13.019], [0.702, 3.362, 19.919], [10.604, 4.598, 14.323], [7.979, 8.768, 17.316], [5.135, 9.911, 16.859], [4.542, 1.063, 12.099], [9.061, 9.967, 11.844], [6.227, 4.14, 11.633], [5.549, 0.975, 17.588], [9.019, 7.279, 19.424]]}, "run_times": ["melt and quench of 2 cells with the learned potential PET-MAD, 64 runs (166 atoms): 2,904 to 7,029 s each on 4 vCPUs (AMD EPYC, Intel Xeon).", "r²SCAN relaxation, 128 runs (166 atoms): 100 to 1,535 s each on 16 vCPUs (AMD EPYC, Intel Xeon).", "HSE06 single point, 4 runs (166 atoms): 404 to 807 s each on 16 vCPUs (AMD EPYC, Intel Xeon)."]}